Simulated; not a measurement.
{"formula": "Li2C2O4", "space_group": "P2_1/c", "property": "spin–orbit splittings at the band edges", "method": {"name": "r²SCAN with spin–orbit coupling", "program": "dft", "known_error": "In our tests on 11 semiconductors with no atom heavier than tellurium, r²SCAN's split-off energies were typically 5% under the measured ones (in Carrier and Wei, arXiv:cond-mat/0403409), while its gaps are usually too narrow, and its spin splittings have had only one test against measurement (Sakano et al., arXiv:1205.3005)."}, "notes": ["The bands, and so the gap, were made self-consistent with spin–orbit coupling, with no atom moved.", "The crystal has an inversion, which with time reversal keeps every level twofold, so no band's spins are split.", "Coordinates of k are in the reciprocal axes of the conventional cell.", "The remaining notes are on the crystal's structure and ground state.", "The gap in r²SCAN is typically 20 to 30% too narrow, by our tests."], "values": {"r²SCAN_gap_without_the_coupling_eV": 4.01, "r²SCAN_gap_with_the_coupling_eV": 4.0, "valence_top_at": "zone-boundary point k = (0, 0.5, 0.5)", "conduction_bottom_at": "near k = (0, 0.46, 0)", "valence_spin_splitting_meV": 0, "valence_spin_splitting_coefficient_α_eV_Å": 0, "conduction_spin_splitting_meV": 0, "conduction_spin_splitting_coefficient_α_eV_Å": 0}, "structure": {"cell": {"a": 3.327, "b": 5.145, "c": 9.304, "beta": 104.84}, "sites": [["Li", "4e", 0.1396, 0.0226, 0.2097], ["C", "4e", 0.4037, 0.1343, 0.5096], ["O", "4e", 0.1514, 0.2252, 0.3976], ["O", "4e", 0.5126, 0.2354, 0.6368]], "relaxed_in": "r²SCAN", "starting_structure": "a calculated one from the Materials Project"}, "ground_state": {"method": "r²SCAN", "program": "dft", "energy_above_hull_meV_per_atom": 59, "magnetic_order": "none"}, "notes_on_the_results": {"notes": ["Without the coupling, neither edge is a threefold level that lies clear of the other bands, so no split-off energy is given."]}, "run_times": {"this_property": ["r²SCAN+SOC single point with band energies (16 atoms, 60 k-points, with a search for the band edges over many further k-points): 8 s on 16 vCPUs (AMD EPYC)."]}}